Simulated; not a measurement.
{"formula": "C6H13N15O5", "space_group": "P-1", "property": "effective masses", "method": {"name": "r²SCAN+rVV10 without spin–orbit coupling or phonons, as the bare bands' conductivity masses, averaged over each edge's carriers at 300 K", "program": "The DFT code and BoltzTraP2 26.3.1"}, "notes": ["A carrier's mass is the harmonic mean over directions.", "The distance to the next band is the least at one k-point, among the states within 0.1 eV of the edge.", "A density-of-states mass gives the effective density of states at 300 K, and can lie under the conductivity mass where a band isn't parabolic.", "Values are capped at 50 mₑ. A heavier mass is only rough, and the interpolation's noise can make it far too light.", "Coordinates of k are in the reciprocal axes of the conventional cell.", "The remaining notes are on the crystal's structure and ground state.", "In a crystal of molecules, the gap in r²SCAN+rVV10 was typically 35 to 45% narrower than by G₀W₀ in our tests."], "values": {"electron_mass_mₑ": 22, "electron_masses_by_direction_mₑ": {"at 2° from [1−10]": 13, "at 6° from [111]": 27, "at 15° from [11−1]": 47}, "electron_density_of_states_mass_mₑ": 13, "effective_density_of_conduction_states_at_300_K_per_cm3": 1.2e+21, "conduction_bottom_at": "zone-boundary point k = (0.5, −0.5, 0.5)", "distance_to_the_next_conduction_band_eV": 0.01, "hole_mass_mₑ": 21, "hole_masses_by_direction_mₑ": {"at 15° from b": 9.5, "at 18° from the normal to the bc plane": 28, "at 2° from the normal to the ab plane": "over 50"}, "hole_density_of_states_mass_mₑ": 11, "effective_density_of_valence_states_at_300_K_per_cm3": 9.3e+20, "valence_top_at": "zone-boundary point k = (0, 0.5, 0)", "distance_to_the_next_valence_band_eV": 0.02}, "structure": {"cell": {"a": 8.066, "b": 8.427, "c": 11.184, "alpha": 102.68, "beta": 96.73, "gamma": 108.98}, "sites": [["C", "2i", 0.008, 0.2085, 0.2312], ["C", "2i", 0.0661, 0.5495, 0.7028], ["C", "2i", 0.0714, 0.7446, 0.8846], ["C", "2i", 0.2487, 0.0194, 0.8807], ["C", "2i", 0.3369, 0.7964, 0.4599], ["C", "2i", 0.4667, 0.7017, 0.6245], ["H", "2i", 0.0178, 0.2878, 0.0512], ["H", "2i", 0.0475, 0.3566, 0.4273], ["H", "2i", 0.0863, 0.0457, 0.7371], ["H", "2i", 0.1397, 0.2002, 0.2318], ["H", "2i", 0.1676, 0.5274, 0.8768], ["H", "2i", 0.2468, 0.9945, 0.5098], ["H", "2i", 0.2578, 0.6102, 0.0997], ["H", "2i", 0.2853, 0.9291, 0.0362], ["H", "2i", 0.3339, 0.4643, 0.0989], ["H", "2i", 0.3411, 0.9293, 0.6336], ["H", "2i", 0.3786, 0.261, 0.8672], ["H", "2i", 0.4315, 0.595, 0.4344], ["H", "2i", 0.4549, 0.2111, 1.0037], ["O", "2i", 0.1753, 0.9616, 0.3346], ["O", "2i", 0.1758, 0.2123, 0.5529], ["O", "2i", 0.1915, 0.799, 0.1606], ["O", "2i", 0.1982, 0.3156, 0.7529], ["O", "2i", 0.2789, 0.5161, 0.0431], ["N", "2i", 0.0124, 0.3473, 0.3345], ["N", "2i", 0.0842, 0.4267, 0.611], ["N", "2i", 0.1123, 0.5921, 0.8272], ["N", "2i", 0.1233, 0.9604, 0.775], ["N", "2i", 0.1563, 0.3161, 0.6422], ["N", "2i", 0.222, 0.8436, 0.2777], ["N", "2i", 0.2278, 0.8996, 0.9447], ["N", "2i", 0.3032, 0.7569, 0.3325], ["N", "2i", 0.3053, 0.9174, 0.5407], ["N", "2i", 0.3779, 0.1731, 0.9159], ["N", "2i", 0.4132, 0.6926, 0.5012], ["N", "2i", 0.4311, 0.3614, 0.2169], ["N", "2i", 0.4604, 0.8195, 0.7239], ["N", "2i", 0.4676, 0.4127, 0.3422], ["N", "2i", 0.4731, 0.2243, 0.1781]], "relaxed_in": "r²SCAN+rVV10", "starting_structure": "a measured one from the Crystallography Open Database"}, "ground_state": {"method": "r²SCAN+rVV10", "program": "dft", "energy_above_hull_meV_per_atom": 306, "magnetic_order": "none"}, "notes_on_the_results": {"notes": ["Holes, whose edge lies at the zone-boundary point k = (0, 0.5, 0): 9.49 mₑ at 15° from b, 28.3 at 18° from the normal to the bc plane and 310 at 2° from the normal to the ab plane, with a harmonic mean of 20.8. Their density-of-states mass, with all bands and valleys, is 11.1 mₑ. At the edge's own wavevector, the next band lies 0.14 eV lower. Among the states within 0.1 eV of the edge, that vertical distance falls to about 0.02 eV."], "on_the_method": {"known_error": "We have no test on crystals of molecules or on bands as narrow as its electrons' and holes', whose masses depend strongly on the functional, and whose real carriers often hop as small polarons."}}, "run_times": {"this_property": ["r²SCAN+rVV10 single point with band energies, 5 runs (78 atoms, 18 k-points): from 5 s (bands at 2 k-points) to 98 s (bands at 320 k-points) on 16 vCPUs, summing to 4.7 min.", "BoltzTraP2, band interpolation and Boltzmann transport (78 atoms, 6 bands, 151 irreducible k-points): 3 s on 4 vCPUs (AMD EPYC).", "Together these used 76 vCPU-minutes."]}}